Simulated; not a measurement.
{"formula": "SrNi2S4", "space_group": "P2_1/m", "property": "band gap under pressure", "method": {"name": "r²SCAN, from cells of slightly less and more volume with the shape and atoms relaxed, at 0 K", "program": "dft", "known_error": "In our tests of r²SCAN on nine mostly stiff crystals without moments, the gap's dE/d ln V was on average 1.0 eV from the measured one and its dE/dP 7 meV per GPa, though a soft crystal's error per GPa can be many times that."}, "caution": "Some of these results are doubtful; see the notes after them.", "structure": {"cell": {"a": 6.291, "b": 6.437, "c": 6.968, "beta": 107.98}, "sites": [["Sr", "2e", 0.2984, 0.25, 0.5007], ["Ni", "2a", 0, 0, 0], ["Ni", "2e", 0.5159, 0.25, 0.0066], ["S", "2e", 0.0369, 0.25, 0.7966], ["S", "2e", 0.8018, 0.25, 0.5048], ["S", "4f", 0.3636, 0.0065, 0.1384]], "relaxed_in": "r²SCAN", "starting_structure": "a guess, made by putting other elements into a known structure and scaling its cell"}, "values": {"gap_slope_with_pressure_meV_per_GPa": 7.2, "gap_slope_with_log_volume_eV": -0.42, "least_direct_gap_slope_with_log_volume_eV": 0.2, "hydrostatic_bulk_modulus_GPa": 58.2}, "ground_state": {"method": "r²SCAN", "program": "dft", "energy_above_hull_meV_per_atom": 86, "band_gap_eV": 0.68, "magnetic_order": "none"}, "notes_on_the_results": {"notes": ["With 2% less and more volume (steps of 0.02 in ln V), and the shape and atoms relaxed, the pressure changes by +1.22 and −1.11 GPa, which is a bulk modulus of 58.2 GPa. Each 1% of volume changes a by 0.23%, b by 0.25% and c by 0.47%, and the angles too.", "The r²SCAN gap changes by +10 meV when squeezed and by −7 meV when stretched, so dE/d ln V is −0.42 eV and dE/dP is 7.2 meV per GPa.", "The least direct gap changes by −4 meV when squeezed and by +4 meV when stretched, so its dE/d ln V is 0.20 eV and its dE/dP is −3.4 meV per GPa.", "A slope of under 1 eV in the volume is within the method's error, so even its sign is unsure.", "The remaining notes are on the crystal's structure and ground state.", "At its size, the gap in r²SCAN is typically 20 to 40% too narrow, by our tests, and can be under half the real one."]}, "run_times": {"this_property": ["r²SCAN relaxation in a fixed cell, 9 runs (14 atoms, 150 k-points): from 8 s (1 step) to 20 s (5 steps) on 16 vCPUs, summing to 2.0 min.", "r²SCAN single point with band energies, 3 runs (14 atoms, bands at 61 k-points): from 9 s (90 k-points) to 9 s (80 k-points) on 16 vCPUs, summing to 27 s.", "Together these used 39 vCPU-minutes."]}}